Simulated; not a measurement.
{"formula": "La3PtSe2", "space_group": "Immm", "property": "relaxed structure and formation energy", "method": {"name": "r²SCAN+rVV10", "program": "dft"}, "notes": ["A learned potential took the relaxation's first steps, and DFT finished it. No distortion of lower symmetry was looked for, except any that an order of spins or orbitals brings, so the crystal may be unstable against one.", "The values with spin–orbit coupling rest on a further run, with no atom moved. All the others leave it out.", "The hull is built from a list of measured and predicted phases of these elements, in the same method. Most of those were relaxed by a learned potential and then loosely by DFT, which in a few left the potential's cell as it was.", "In our tests the cohesive energies of 22 transition metals missed by 0.4 eV per atom on average, and a compound carries its elements' errors in proportion.", "The states at the Fermi level are averaged over about 0.1 eV.", "A label such as La1 counts that element's sites, in the structure's order.", "The formation energy is relative to double hcp La, fcc Pt and trigonal Se.", "Our list of phases has no other structure of this formula, so none was compared."], "values": {"formation_energy_eV_per_atom": -1.883, "energy_above_hull_meV_per_atom": 45, "cohesive_energy_eV_per_atom": 5.92, "band_gap_eV": 0.0, "states_at_fermi_level_per_eV_per_atom": 0.82, "unenhanced_sommerfeld_coefficient_mJ_per_K2_per_mol_of_atoms": 1.94, "density_g_per_cm3": 7.5, "volume_Å3_per_atom": 28.39, "magnetic_order": "none", "formation_energy_with_spin_orbit_eV_per_atom": -1.878, "band_gap_with_spin_orbit_eV": 0.0, "states_at_fermi_level_with_spin_orbit_per_eV_per_atom": 0.78, "dimensions_of_bonding": 3, "is_polar": false, "nearest_neighbours_Å": {"La–Pt": 2.89, "La–Se": 3.06}, "neighbours": {"La1": "4 Se at 3.06 Å and 2 Pt at 3.12 Å", "La2": "2 Pt at 2.89 Å and 4 Se (2 at 3.11 and 2 at 3.13 Å)", "Pt": "6 La (4 at 2.89 and 2 at 3.12 Å) [octahedron]", "Se": "6 La (2 at 3.06, 2 at 3.11 and 2 at 3.13 Å) [SeLa₆ octahedron, angles 84 to 95°]"}, "lowest_mixture_of_other_formulas": [{"formula": "LaSe", "space_group": "Fm-3m", "share_of_atoms": 0.667, "formation_energy_eV_per_atom": -2.274, "structure_is_from": "the Materials Project"}, {"formula": "LaPt", "space_group": "Cmcm", "share_of_atoms": 0.333, "formation_energy_eV_per_atom": -1.237, "structure_is_from": "the Materials Project"}], "energy_above_that_mixture_meV_per_atom": 45}, "structure": {"cell": {"a": 4.164, "b": 6.237, "c": 13.118}, "sites": [["La", "2a", 0, 0, 0], ["La", "4i", 0, 0, 0.3469], ["Pt", "2d", 0.5, 0, 0.5], ["Se", "4j", 0.5, 0, 0.1712]], "relaxed_in": "r²SCAN+rVV10", "before_relaxation": {"source": "a calculated one from the Alexandria database", "space_group": "Immm", "cell": {"a": 4.194, "b": 6.235, "c": 13.175}, "sites": [["La", "2a", 0, 0, 0], ["La", "4i", 0, 0, 0.3452], ["Pt", "2d", 0.5, 0, 0.5], ["Se", "4j", 0.5, 0, 0.1707]]}}, "notes_on_the_results": {"notes": ["Through its 4 Se, La1 shares edges with 4 La, and corners with 12 La (La–Se–La 87 to 179°). Through its 4 Se, La2 shares edges with 5 La, and corners with 10 La (La–Se–La 84 to 179°). That count leaves out Pt.", "No lower state came from starting with parallel or opposed spins. The first, coarse run had moments, which died in the relaxation."], "on_the_method": {"known_error": "On compounds with a large volume per atom in our tests, it missed measured formation enthalpies by 0.06 eV per atom and volumes by 1.7% on average. Its competing phases and elements may have used any of our builds. Put on one zero, their energies agreed within 0.13 meV per atom in nine of ten, but about one magnetic run in fifty ended in another state."}}, "run_times": {"relaxation_and_ground_state": ["The learned potential PET-MAD, first guess at the structure, which DFT may not use (6 atoms): 14 s on 4 vCPUs (AMD EPYC).", "r²SCAN+rVV10 single point, 9 runs (6 atoms): from 8 s (240 k-points, light settings) to 20 s (192 k-points, spin-polarised, light settings) on 4 vCPUs (AMD EPYC), summing to 2.2 min.", "r²SCAN+rVV10 single point, 3 runs (12 atoms, spin-polarised, light settings): from 13 s to 14 s (both of those: 96 k-points) on 16 vCPUs (AMD EPYC), summing to 41 s.", "r²SCAN+rVV10 relaxation, 2 runs (6 atoms, 240 k-points, spin-polarised): 16 s (5 steps) and 19 s (6 steps) on 16 vCPUs (AMD EPYC).", "r²SCAN+rVV10 single point with band energies (6 atoms, 320 k-points, bands at 210 k-points): 11 s on 16 vCPUs (AMD EPYC).", "r²SCAN+rVV10 single point with density of states (6 atoms, 135 k-points, 1,080-point k-mesh for the density of states): 10 s on 16 vCPUs (AMD EPYC).", "r²SCAN+rVV10+SOC single point with density of states (6 atoms, 135 k-points, 1,080-point k-mesh for the density of states): 28 s on 16 vCPUs (AMD EPYC).", "Together these used 43 vCPU-minutes."]}}